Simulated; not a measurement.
{"formula": "Cu2CrS4", "space_group": "I-42m", "property": "spin–orbit splittings at the band edges", "method": {"name": "r²SCAN with spin–orbit coupling", "program": "dft", "known_error": "In our tests on 11 semiconductors with no atom heavier than tellurium, r²SCAN's split-off energies were typically 5% under the measured ones (in Carrier and Wei, arXiv:cond-mat/0403409), while its gaps are usually too narrow, and its spin splittings have had only one test against measurement (Sakano et al., arXiv:1205.3005)."}, "notes": ["The bands, and so the gap, were made self-consistent with spin–orbit coupling, with no atom moved.", "Coordinates of k are in the reciprocal axes of the conventional cell.", "The remaining notes are on the crystal's structure and ground state.", "r²SCAN+rVV10 puts Cu's and Ag's filled d levels too high, so such a compound's gap is typically 0.6 to 1.1 eV too narrow, and can close."], "values": {"r²SCAN_gap_without_the_coupling_eV": 0.39, "r²SCAN_gap_with_the_coupling_eV": 0.39, "valence_top_at": "zone-boundary point k = (0.5, 0.5, 0)", "conduction_bottom_at": "zone-boundary point k = (0, 0, 1)", "valence_spin_splitting_meV": 0, "valence_spin_splitting_coefficient_α_eV_Å": "under 0.05", "conduction_spin_splitting_meV": 0, "conduction_spin_splitting_coefficient_α_eV_Å": "under 0.05"}, "structure": {"cell": {"a": 5.217, "c": 9.947}, "sites": [["Cu", "4c", 0, 0.5, 0], ["Cr", "2a", 0, 0, 0], ["S", "8i", 0.2299, 0.2299, 0.1286]], "relaxed_in": "r²SCAN+rVV10", "starting_structure": "a guess, made by putting other elements into another crystal's structure, and relaxing or resizing it with learned potentials"}, "ground_state": {"method": "r²SCAN+rVV10", "program": "dft", "energy_above_hull_meV_per_atom": 146, "magnetic_order": "none"}, "notes_on_the_results": {"notes": ["Without the coupling, neither edge is a threefold level that lies clear of the other bands, so no split-off energy is given.", "Spins at the valence edge: the band's two branches lie within 1 meV of each other. Near the zone-boundary point k = (0.5, 0.5, 0) they have no splitting that is linear in k, or one with a coefficient under 0.05 eV Å. The fit gives about 0.042, which is too small to be resolved here.", "Spins at the conduction edge: the band's two branches lie within 1 meV of each other. Near the zone-boundary point k = (0, 0, 1) they have no splitting that is linear in k, or one with a coefficient under 0.05 eV Å. The fit gives about 0.006, which is too small to be resolved here."]}, "run_times": {"this_property": ["r²SCAN single point, 2 runs (7 atoms): 6 s (75 k-points) and 14 s (288 k-points) on 4 vCPUs (AMD EPYC).", "r²SCAN single point with band energies, 2 runs (7 atoms, 200 k-points): 13 s (bands at 8 k-points) and 20 s (bands at 90 k-points) on 4 vCPUs (AMD EPYC).", "r²SCAN+SOC single point with band energies (7 atoms, 5×5×5 k-mesh, with a search for the band edges over many further k-points): 15 s on 16 vCPUs (AMD EPYC).", "Together these used 7.5 vCPU-minutes."]}}